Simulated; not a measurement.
{"formula": "GdY2Mg3HgAl2", "space_group": "Amm2", "property": "magnetic ground state among collinear orders", "method": {"name": "r²SCAN", "program": "dft", "known_error": "On compounds whose moments are Gd's in our tests, it told rightly whether a magnet has a net moment or is an antiferromagnet in 74 of 88, and gave a net moment to 14 of the 68 antiferromagnets. Its competing phases and elements may have used any of our builds. Put on one zero, their energies agreed within 0.13 meV per atom in nine of ten, but about one magnetic run in fifty ended in another state."}, "notes": ["The moments are spins alone, and a site's is that within a sphere whose radius is about 0.4 of its atom's shortest bond.", "The values with spin–orbit coupling rest on a further run, with no atom moved and the spins started along c. All the others leave it out.", "r²SCAN can choose the wrong magnetic order in a metal."], "caution": "Some of these results are doubtful; see the notes after them.", "values": {"magnetic_order": "antiferromagnetic", "kind_of_order_is_decided_in_this_method": true, "net_moment_μB_per_formula_unit": 0.0, "site_moments_μB": {"Gd": [7.22, -7.22], "Al": [0.03, -0.03]}, "with_spin_orbit": {"sizes_of_spin_moments_μB": {"Gd": 7.19}}, "without_it_on_the_same_k_points": {"sizes_of_spin_moments_μB": {"Gd": 7.22}}, "list_of_orders": [{"order": "the ground state's order (spins opposed in none of the Gd–Gd pairs at 4.54 Å, all at 7.39 Å and half at 7.41 Å)", "energy_meV_per_magnetic_atom": -11.6}, {"order": "spins opposed in none of the Gd–Gd pairs at 4.54 Å, none at 7.39 Å and all at 7.41 Å", "energy_meV_per_magnetic_atom": -7.8}, {"order": "spins opposed in all of the Gd–Gd pairs at 4.54 Å, all at 7.39 Å and half at 7.41 Å", "energy_meV_per_magnetic_atom": -5.6}, {"order": "parallel spins", "energy_meV_per_magnetic_atom": 0}]}, "structure": {"cell": {"a": 4.542, "b": 12.851, "c": 7.388}, "sites": [["Gd", "2a", 0, 0, 0], ["Y", "4d", 0, 0.2117, 0.3648], ["Mg", "2b", 0.5, 0, 0.3331], ["Mg", "4e", 0.5, 0.1212, 0.6975], ["Hg", "2a", 0, 0, 0.5739], ["Al", "4e", 0.5, 0.1672, 0.0766]], "relaxed_in": "r²SCAN", "starting_structure": "a calculated one from the Open Quantum Materials Database"}, "ground_state": {"method": "r²SCAN", "program": "dft", "energy_above_hull_meV_per_atom": 0}, "notes_on_the_results": {"notes": ["By their coarse meshes of k-points, the list's energies can be several meV off.", "Spins are parallel out to 4.54 Å, and opposed in all of the Gd–Gd pairs at 7.39 Å and in half at 7.41 Å. The spins form alternating (011) layers, 6.4 Å apart.", "This is the lowest state found from six collinear starts. The list's distances and energies, per Gd, are from rougher runs with fewer k-points, on the structure relaxed from parallel spins. With the full k-points, and relaxed only where that promised a gain, this state lies 13.1 meV per Gd below parallel spins. Relaxing this order promised next to no gain, so its structure is the one to which the parallel start relaxed. The list leaves out further states, from +2.6 up."]}}